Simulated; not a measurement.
{"material": "Al₀.₀₆₂₅Ga₀.₉₃₇₅N/Al₀.₉₃₇₅Ga₀.₀₆₂₅N on AlN(0001)", "family": "junctions of wurtzite nitrides and oxides", "design": {"substrate": "AlN", "face": "0001", "first": "Al0.0625Ga0.9375N", "second": "Al0.9375Ga0.0625N"}, "junction": "Al₀.₀₆₂₅Ga₀.₉₃₇₅N/Al₀.₉₃₇₅Ga₀.₀₆₂₅N on AlN(0001)", "substrate": "AlN", "face": "0001", "method": "VASP. Each layer is strained to the substrate's lattice and relaxed in r²SCAN+rVV10. Its band edges are HSE06's, plus the shift that spin–orbit coupling gives the valence edge in r²SCAN. A superlattice of the two, relaxed in r²SCAN, lines them up. An alloy's conduction edge is the centre of its lowest unfolded valley.", "check_against_measurements": {"summary": "Against ten measured wurtzite junctions, all with GaN or ZnO as one side, changes in the barrier for holes were worse than predicting none. That comes from ScAlN on GaN, which missed a second-hand value (Jin et al., 2020, as quoted by Lonergan et al., 2026) by 0.79 eV. Our DFT code gives the same barrier within 0.01, and the cause is unchecked. Scandium was left out of these rules after that was seen. The other nine missed by 0.07 on average, where their measured barriers average only 0.11 and none is over 0.25, so they miss the bar too. Of four barriers for electrons, two came out at about half the measured value, and one at over twice it. Larger barriers are unchecked, and the gaps weren't scored.", "properties": {"barrier for electrons": {"bar": "missed, with only four measured junctions against the six needed, which were 0.18 eV off on barriers that average 0.33", "least_change_taken_as_resolved": "0.35 eV"}, "barrier for holes": {"bar": "missed, with an error in a change of 0.25 eV, or 0.09 without one junction with scandium, where predicting no change has 0.17 and the bar is half of that", "least_change_taken_as_resolved": "0.35 eV"}}, "failed": {"barrier for holes, counting one junction with scandium, which was then left out of the family": "an error in a change of 0.25 eV, against a bar of 0.09 and 0.17 for predicting no change"}}, "limits": "The atoms are at rest and the interfaces abrupt. Each layer is taken as coherent and uniform, whether or not it could be grown so. This method's gaps are mostly too small, by up to about 0.3 eV in cubic III–V compounds, 0.5 in cubic II–VI ones and 0.9 in ZnO, so it can close a narrow gap that is really open. On this polar face the layers' polarisation gives them fields. The barriers are the steps at the interfaces, without those. An alloy's small cell can split its top valence bands without any strain, which lifts its valence edge. The small cell also mixes the valleys, so the conduction edge can lie 0.3 eV above the cell's lowest level, and is then uncertain by about 0.1. The line-up is the mean over two cuts of the alloy's cell, of which the first is shown.", "definition": "A barrier is the step in energy that a carrier meets in passing from the first layer into the second, as the mean of the superlattice's two interfaces. For electrons it is the second layer's conduction edge less the first's, and for holes the first layer's valence edge less the second's.", "barriers_eV": {"HSE06": {"electrons": 1.215, "holes": 0.803}, "HSE06 with spin–orbit coupling": {"electrons": 1.215, "holes": 0.806}}, "alignment_as_calculated": "of type I, with both carriers in the first layer", "fields_along_0001_in_the_superlattices_layers_MV_per_cm": [-4.7, 5.1], "first_layer": {"material": "Al0.0625Ga0.9375N", "cell": "one special quasirandom structure of 32 atoms", "unstrained_a_by_Vegards_law_A": 3.177, "mean_strain_in_plane_percent": -2.36, "strain_along_growth_axis_percent": 1.19, "mean_tensile_stress_in_plane_GPa": -11.5, "mean_bond_lengths_A": {"Al–N": 1.872, "Ga–N": 1.924}, "band_gap_eV": {"HSE06": 3.456, "HSE06 with spin–orbit coupling": 3.453}, "HSE06_valleys_above_conduction_edge_eV": {"Γ": [0.0], "U": [1.89, 1.89, 1.89], "K": [2.5], "M": [3.21, 3.21, 3.21]}, "r2SCAN_splitting_of_top_two_valence_bands_by_strain_and_the_cells_low_symmetry_eV": 0.005, "structure_before_relaxing": {"cell_A": [[6.204, 0.0, 0.0], [-3.102, 5.373, 0.0], [0.0, 0.0, 10.485]], "symbols": ["Al", "N", "Ga", "N", "Ga", "N", "Ga", "N", "Ga", "N", "Ga", "N", "Ga", "N", "Ga", "N", "Ga", "N", "Ga", "N", "Ga", "N", "Ga", "N", "Ga", "N", "Ga", "N", "Ga", "N", "Ga", "N"], "positions_A": [[-0.0, 1.791, 1.311], [-0.0, 1.791, 3.277], [1.551, 0.895, 3.932], [1.551, 0.895, 0.655], [-0.0, 1.791, 6.553], [-0.0, 1.791, 8.519], [1.551, 0.895, 9.175], [1.551, 0.895, 5.898], [-1.551, 4.477, 1.311], [-1.551, 4.477, 3.277], [-0.0, 3.582, 3.932], [-0.0, 3.582, 0.655], [-1.551, 4.477, 6.553], [-1.551, 4.477, 8.519], [-0.0, 3.582, 9.175], [-0.0, 3.582, 5.898], [3.102, 1.791, 1.311], [3.102, 1.791, 3.277], [4.653, 0.895, 3.932], [4.653, 0.895, 0.655], [3.102, 1.791, 6.553], [3.102, 1.791, 8.519], [4.653, 0.895, 9.175], [4.653, 0.895, 5.898], [1.551, 4.477, 1.311], [1.551, 4.477, 3.277], [3.102, 3.582, 3.932], [3.102, 3.582, 0.655], [1.551, 4.477, 6.553], [1.551, 4.477, 8.519], [3.102, 3.582, 9.175], [3.102, 3.582, 5.898]]}, "structure_after_relaxing": {"cell_A": [[6.204, 0.0, 0.0], [-3.102, 5.373, 0.0], [0.0, 0.0, 10.459]], "symbols": ["Al", "N", "Ga", "N", "Ga", "N", "Ga", "N", "Ga", "N", "Ga", "N", "Ga", "N", "Ga", "N", "Ga", "N", "Ga", "N", "Ga", "N", "Ga", "N", "Ga", "N", "Ga", "N", "Ga", "N", "Ga", "N"], "positions_A": [[0.0, 1.791, 1.31], [-0.0, 1.791, 3.197], [1.544, 0.9, 3.923], [1.517, 0.915, 0.663], [0.0, 1.791, 6.551], [-0.0, 1.791, 8.487], [1.549, 0.897, 9.176], [1.549, 0.897, 5.865], [-1.55, 4.478, 1.319], [-1.552, 4.477, 3.258], [-0.0, 3.573, 3.923], [0.0, 3.543, 0.663], [-1.549, 4.479, 6.548], [-1.548, 4.479, 8.492], [-0.0, 3.579, 9.176], [0.0, 3.579, 5.865], [3.102, 1.79, 1.319], [3.102, 1.792, 3.258], [4.66, 0.9, 3.923], [4.687, 0.915, 0.663], [3.102, 1.788, 6.548], [3.102, 1.787, 8.492], [4.655, 0.897, 9.176], [4.655, 0.897, 5.865], [1.55, 4.478, 1.319], [1.552, 4.477, 3.258], [3.102, 3.582, 3.937], [3.102, 3.582, 0.639], [1.549, 4.479, 6.548], [1.548, 4.479, 8.492], [3.102, 3.582, 9.162], [3.102, 3.582, 5.877]]}}, "second_layer": {"material": "Al0.9375Ga0.0625N", "cell": "one special quasirandom structure of 32 atoms", "unstrained_a_by_Vegards_law_A": 3.107, "mean_strain_in_plane_percent": -0.16, "strain_along_growth_axis_percent": 0.13, "mean_tensile_stress_in_plane_GPa": -0.7, "mean_bond_lengths_A": {"Al–N": 1.887, "Ga–N": 1.938}, "band_gap_eV": {"HSE06": 5.474, "HSE06 with spin–orbit coupling": 5.474}, "HSE06_valleys_above_conduction_edge_eV": {"Γ": [0.0], "U": [0.77, 0.77, 0.77], "K": [0.87], "M": [1.62, 1.62, 1.62]}, "r2SCAN_splitting_of_top_two_valence_bands_by_strain_and_the_cells_low_symmetry_eV": 0.139, "structure_before_relaxing": {"cell_A": [[6.204, 0.0, 0.0], [-3.102, 5.373, 0.0], [0.0, 0.0, 9.976]], "symbols": ["Al", "N", "Al", "N", "Al", "N", "Al", "N", "Al", "N", "Al", "N", "Al", "N", "Al", "N", "Al", "N", "Al", "N", "Al", "N", "Al", "N", "Al", "N", "Al", "N", "Al", "N", "Ga", "N"], "positions_A": [[-0.0, 1.791, 1.247], [-0.0, 1.791, 3.117], [1.551, 0.895, 3.741], [1.551, 0.895, 0.623], [-0.0, 1.791, 6.235], [-0.0, 1.791, 8.105], [1.551, 0.895, 8.729], [1.551, 0.895, 5.611], [-1.551, 4.477, 1.247], [-1.551, 4.477, 3.117], [-0.0, 3.582, 3.741], [-0.0, 3.582, 0.623], [-1.551, 4.477, 6.235], [-1.551, 4.477, 8.105], [-0.0, 3.582, 8.729], [-0.0, 3.582, 5.611], [3.102, 1.791, 1.247], [3.102, 1.791, 3.117], [4.653, 0.895, 3.741], [4.653, 0.895, 0.623], [3.102, 1.791, 6.235], [3.102, 1.791, 8.105], [4.653, 0.895, 8.729], [4.653, 0.895, 5.611], [1.551, 4.477, 1.247], [1.551, 4.477, 3.117], [3.102, 3.582, 3.741], [3.102, 3.582, 0.623], [1.551, 4.477, 6.235], [1.551, 4.477, 8.105], [3.102, 3.582, 8.729], [3.102, 3.582, 5.611]]}, "structure_after_relaxing": {"cell_A": [[6.204, 0.0, 0.0], [-3.102, 5.373, 0.0], [0.0, 0.0, 9.979]], "symbols": ["Al", "N", "Al", "N", "Al", "N", "Al", "N", "Al", "N", "Al", "N", "Al", "N", "Al", "N", "Al", "N", "Al", "N", "Al", "N", "Al", "N", "Al", "N", "Al", "N", "Al", "N", "Ga", "N"], "positions_A": [[0.0, 1.791, 1.232], [0.0, 1.791, 3.129], [1.549, 0.896, 3.728], [1.552, 0.895, 0.638], [0.0, 1.791, 6.221], [0.0, 1.791, 8.125], [1.551, 0.896, 8.717], [1.548, 0.897, 5.622], [-1.545, 4.481, 1.244], [-1.548, 4.479, 3.139], [0.0, 3.58, 3.728], [-0.0, 3.583, 0.638], [-1.549, 4.479, 6.21], [-1.517, 4.497, 8.103], [-0.0, 3.581, 8.717], [0.0, 3.578, 5.622], [3.102, 1.784, 1.244], [3.102, 1.788, 3.139], [4.655, 0.896, 3.728], [4.652, 0.895, 0.638], [3.102, 1.788, 6.21], [3.102, 1.751, 8.103], [4.653, 0.896, 8.717], [4.656, 0.897, 5.622], [1.545, 4.481, 1.244], [1.548, 4.479, 3.139], [3.102, 3.582, 3.724], [3.102, 3.582, 0.699], [1.549, 4.479, 6.21], [1.517, 4.497, 8.103], [3.102, 3.582, 8.725], [3.102, 3.582, 5.625]]}}, "superlattice_before_relaxing": {"cell_A": [[6.204, 0.0, 0.0], [-3.102, 5.373, 0.0], [0.0, 0.0, 30.658]], "symbols": ["Al", "N", "Ga", "N", "Ga", "N", "Ga", "N", "Ga", "N", "Ga", "N", "Ga", "N", "Ga", "N", "Ga", "N", "Ga", "N", "Ga", "N", "Ga", "N", "Ga", "N", "Ga", "N", "Ga", "N", "Ga", "N", "Al", "N", "Ga", "N", "Ga", "N", "Ga", "N", "Ga", "N", "Ga", "N", "Ga", "N", "Ga", "N", "Al", "N", "Al", "N", "Al", "N", "Al", "N", "Al", "N", "Al", "N", "Al", "N", "Al", "N", "Al", "N", "Al", "N", "Al", "N", "Al", "N", "Al", "N", "Al", "N", "Al", "N", "Ga", "N", "Al", "N", "Al", "N", "Al", "N", "Al", "N", "Al", "N", "Al", "N", "Al", "N", "Al", "N"], "positions_A": [[-0.0, 1.791, 1.31], [-0.0, 1.791, 3.197], [1.544, 0.9, 3.923], [1.517, 0.915, 0.663], [0.0, 1.791, 6.551], [-0.0, 1.791, 8.487], [1.549, 0.897, 9.176], [1.549, 0.897, 5.865], [-1.55, 4.478, 1.319], [-1.552, 4.477, 3.258], [-0.0, 3.573, 3.923], [-0.0, 3.543, 0.663], [-1.549, 4.479, 6.548], [-1.548, 4.479, 8.492], [0.0, 3.579, 9.176], [0.0, 3.579, 5.865], [3.102, 1.79, 1.319], [3.102, 1.792, 3.258], [4.66, 0.9, 3.923], [4.687, 0.915, 0.663], [3.102, 1.788, 6.548], [3.102, 1.787, 8.492], [4.655, 0.897, 9.176], [4.655, 0.897, 5.865], [1.55, 4.478, 1.319], [1.552, 4.477, 3.258], [3.102, 3.582, 3.937], [3.102, 3.582, 0.639], [1.549, 4.479, 6.548], [1.548, 4.479, 8.492], [3.102, 3.582, 9.162], [3.102, 3.582, 5.877], [-0.0, 1.791, 11.769], [-0.0, 1.791, 13.656], [1.544, 0.9, 14.382], [1.517, 0.915, 11.122], [-1.55, 4.478, 11.778], [-1.552, 4.477, 13.717], [-0.0, 3.573, 14.382], [-0.0, 3.543, 11.122], [3.102, 1.79, 11.778], [3.102, 1.792, 13.717], [4.66, 0.9, 14.382], [4.687, 0.915, 11.122], [1.55, 4.478, 11.778], [1.552, 4.477, 13.717], [3.102, 3.582, 14.397], [3.102, 3.582, 11.098], [0.0, 1.791, 16.921], [0.0, 1.791, 18.818], [1.549, 0.896, 19.417], [1.552, 0.895, 16.327], [0.0, 1.791, 21.91], [0.0, 1.791, 23.814], [1.551, 0.896, 24.406], [1.548, 0.897, 21.311], [-1.545, 4.481, 16.933], [-1.548, 4.479, 18.828], [0.0, 3.58, 19.417], [0.0, 3.583, 16.327], [-1.549, 4.479, 21.899], [-1.517, 4.497, 23.792], [0.0, 3.581, 24.406], [0.0, 3.578, 21.311], [3.102, 1.784, 16.933], [3.102, 1.788, 18.828], [4.655, 0.896, 19.417], [4.652, 0.895, 16.327], [3.102, 1.788, 21.899], [3.102, 1.751, 23.792], [4.653, 0.896, 24.406], [4.656, 0.897, 21.311], [1.545, 4.481, 16.933], [1.548, 4.479, 18.828], [3.102, 3.582, 19.413], [3.102, 3.582, 16.388], [1.549, 4.479, 21.899], [1.517, 4.497, 23.792], [3.102, 3.582, 24.414], [3.102, 3.582, 21.314], [0.0, 1.791, 26.9], [0.0, 1.791, 28.797], [1.549, 0.896, 29.396], [1.552, 0.895, 26.306], [-1.545, 4.481, 26.912], [-1.548, 4.479, 28.807], [0.0, 3.58, 29.396], [0.0, 3.583, 26.306], [3.102, 1.784, 26.912], [3.102, 1.788, 28.807], [4.655, 0.896, 29.396], [4.652, 0.895, 26.306], [1.545, 4.481, 26.912], [1.548, 4.479, 28.807], [3.102, 3.582, 29.392], [3.102, 3.582, 26.367]]}, "superlattice_after_relaxing": {"cell_A": [[6.204, 0.0, 0.0], [-3.102, 5.373, 0.0], [0.0, 0.0, 30.658]], "symbols": ["Al", "N", "Ga", "N", "Ga", "N", "Ga", "N", "Ga", "N", "Ga", "N", "Ga", "N", "Ga", "N", "Ga", "N", "Ga", "N", "Ga", "N", "Ga", "N", "Ga", "N", "Ga", "N", "Ga", "N", "Ga", "N", "Al", "N", "Ga", "N", "Ga", "N", "Ga", "N", "Ga", "N", "Ga", "N", "Ga", "N", "Ga", "N", "Al", "N", "Al", "N", "Al", "N", "Al", "N", "Al", "N", "Al", "N", "Al", "N", "Al", "N", "Al", "N", "Al", "N", "Al", "N", "Al", "N", "Al", "N", "Al", "N", "Al", "N", "Ga", "N", "Al", "N", "Al", "N", "Al", "N", "Al", "N", "Al", "N", "Al", "N", "Al", "N", "Al", "N"], "positions_A": [[0.0, 1.791, 1.298], [0.0, 1.791, 3.195], [1.543, 0.9, 3.913], [1.517, 0.915, 0.65], [0.0, 1.791, 6.542], [-0.0, 1.791, 8.488], [1.549, 0.897, 9.166], [1.549, 0.897, 5.866], [-1.551, 4.477, 1.308], [-1.552, 4.477, 3.257], [0.0, 3.573, 3.913], [0.0, 3.542, 0.65], [-1.549, 4.479, 6.539], [-1.548, 4.479, 8.493], [-0.0, 3.579, 9.166], [0.0, 3.579, 5.866], [3.102, 1.791, 1.308], [3.102, 1.792, 3.257], [4.661, 0.9, 3.913], [4.687, 0.915, 0.65], [3.102, 1.788, 6.539], [3.102, 1.787, 8.493], [4.655, 0.897, 9.166], [4.655, 0.897, 5.866], [1.551, 4.477, 1.308], [1.552, 4.477, 3.257], [3.102, 3.582, 3.927], [3.102, 3.582, 0.625], [1.549, 4.479, 6.539], [1.548, 4.479, 8.493], [3.102, 3.582, 9.155], [3.102, 3.582, 5.877], [-0.0, 1.791, 11.762], [-0.0, 1.791, 13.658], [1.544, 0.9, 14.378], [1.517, 0.915, 11.123], [-1.55, 4.478, 11.769], [-1.551, 4.477, 13.719], [-0.0, 3.573, 14.378], [-0.0, 3.542, 11.123], [3.102, 1.789, 11.769], [3.102, 1.791, 13.718], [4.66, 0.9, 14.378], [4.687, 0.915, 11.123], [1.55, 4.478, 11.769], [1.551, 4.477, 13.719], [3.102, 3.582, 14.387], [3.102, 3.582, 11.101], [-0.0, 1.791, 16.935], [-0.0, 1.791, 18.819], [1.55, 0.896, 19.421], [1.548, 0.897, 16.339], [-0.0, 1.791, 21.916], [0.0, 1.791, 23.813], [1.551, 0.896, 24.417], [1.549, 0.897, 21.307], [-1.551, 4.477, 16.93], [-1.551, 4.478, 18.82], [-0.0, 3.581, 19.421], [-0.0, 3.579, 16.339], [-1.548, 4.479, 21.907], [-1.517, 4.497, 23.792], [0.0, 3.582, 24.417], [-0.0, 3.58, 21.307], [3.102, 1.791, 16.93], [3.102, 1.791, 18.82], [4.654, 0.896, 19.421], [4.655, 0.897, 16.339], [3.102, 1.788, 21.907], [3.102, 1.752, 23.792], [4.653, 0.896, 24.417], [4.655, 0.897, 21.307], [1.551, 4.477, 16.93], [1.551, 4.478, 18.82], [3.102, 3.582, 19.423], [3.102, 3.582, 16.346], [1.548, 4.479, 21.907], [1.517, 4.497, 23.792], [3.102, 3.582, 24.428], [3.102, 3.582, 21.313], [0.0, 1.791, 26.914], [0.0, 1.791, 28.803], [1.548, 0.897, 29.419], [1.552, 0.895, 26.31], [-1.543, 4.482, 26.93], [-1.546, 4.481, 28.818], [0.0, 3.578, 29.419], [0.0, 3.583, 26.31], [3.102, 1.782, 26.93], [3.102, 1.785, 28.818], [4.656, 0.897, 29.419], [4.652, 0.895, 26.31], [1.543, 4.482, 26.93], [1.546, 4.481, 28.818], [3.102, 3.582, 29.401], [3.102, 3.582, 26.375]]}, "run_times": ["r²SCAN+rVV10 relaxation of a strained layer in VASP, 2 runs (32 atoms): 509 to 1,339 s each on 16 vCPUs (AMD EPYC, Intel Xeon).", "r²SCAN and HSE06 levels of a strained layer in VASP, 2 runs (32 atoms): 854 to 2,061 s each on 16 vCPUs (AMD EPYC).", "r²SCAN levels of a strained layer, without and with spin–orbit coupling, in VASP, 2 runs (32 atoms): 320 to 803 s each on 16 vCPUs (AMD EPYC, Intel Xeon).", "r²SCAN relaxation of the superlattice in VASP, 2 runs (96 atoms): 1,440 to 2,732 s each on 60 vCPUs (AMD EPYC)."]}